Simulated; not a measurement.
{"formula": "Fe3Pt", "space_group": "Pm-3m", "property": "an error bar on a formation energy", "method": {"name": "BEEF-vdW's ensemble, starting from the crystal as relaxed in r²SCAN", "program": "VASP 6.6.1", "settings": {"compare": "elements"}, "run_in": "BEEF-vdW", "as_run": ["Energies in BEEF-vdW, by VASP. Each spread is one standard deviation over its ensemble of functionals, with the structures and densities held.", "The crystal was relaxed again in BEEF-vdW, from its ground state's magnetic order, and its volume grew by 1.8%."], "by_quantity": ["formation energy: BEEF-vdW, with its ensemble's spread"], "in_general": "The crystal, its elements and competing phases are relaxed in BEEF-vdW, which has an ensemble of variants (Wellendorff et al., 2012). All variants are GGAs with the same dispersion, so their spread misses shared errors. Of our 124 nonmagnetic compounds, 65% had a measured enthalpy within one spread. BEEF-vdW's formation enthalpies averaged 0.18 eV per atom too shallow for insulators, 0.12 for carbides, nitrides and borides, and about right for intermetallics. VASP gives the energies, their parts, forces and stresses, and ASE makes the ensemble's members from the parts. Our own scripts step the structures to their minima, take differences between phases, and work out the members' spread and shares."}, "notes": ["Energies in BEEF-vdW, by VASP. Each spread is one standard deviation over its ensemble of functionals, with the structures and densities held.", "It wasn't set against any competing phase.", "All the ensemble's functionals are GGAs, so its spread leaves out what a U or exact exchange would do to d or f electrons with moments. Our 124 test compounds had no moments."], "values": {"formation_energy_in_BEEF-vdW_in_eV_per_atom": -0.092, "spread_of_the_formation_energy_over_BEEF-vdW's_ensemble_in_eV_per_atom": 0.089}, "structure": {"cell": {"a": 3.746}, "sites": [["Fe", "3c", 0, 0.5, 0.5], ["Pt", "1a", 0, 0, 0]], "relaxed_in": "r²SCAN", "starting_structure": "a measured one from the Crystallography Open Database"}, "notes_on_the_results": {"notes": ["The crystal was relaxed again in BEEF-vdW, from its ground state's magnetic order, and its volume grew by 1.8%.", "Formation energy: −0.092 eV per atom, with a spread of 0.089, from ferromagnetic bcc Fe (space group Im-3m) and fcc Pt (space group Fm-3m, ferromagnetic in BEEF-vdW, unlike the real metal)."], "on_the_method": {"uncertainty_of_the_calculation": {"formation energy": "0.09 eV per atom"}}}, "run_times": {"this_calculation": ["VASP, BEEF-vdW single point (4 atoms, 5×5×5 k-mesh, spin-polarised, light settings): 30 s on 16 vCPUs (AMD EPYC).", "The learned potential PET-OMat, finite-difference Hessian to precondition DFT's relaxation, 2 runs (4 atoms): 10 to 11 s each on 4 vCPUs (AMD EPYC).", "VASP, BEEF-vdW relaxation, 2 runs (4 atoms, spin-polarised, 3 steps): 2.4 min (500 k-points) and 6.3 min (2,048 k-points) on 16 vCPUs (AMD EPYC).", "VASP, BEEF-vdW single point with its error ensemble, 3 runs (spin-polarised): from 28 s (1 atom, 19×19×19 k-mesh) to 1.9 min (4 atoms, 2,048 k-points) on 16 vCPUs, summing to 2.9 min.", "Together these used 3.2 vCPU-hours."]}}